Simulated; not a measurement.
{"formula": "Cs2EuMgSb2", "space_group": "P-4m2", "property": "altermagnetism and spin splitting", "method": {"name": "r²SCAN+rVV10", "program": "dft", "known_error": "Its classing of a given order agreed with a second analysis for all 137 antiferromagnets in our tests, so it is as sure as the calculated order and structure."}, "notes": ["In the calculated order, spins are opposed in all of the Eu–Eu pairs at 5.23 Å and in none at 7.39 Å. The real crystal's pattern can be another.", "The values leave out spin–orbit coupling.", "The remaining notes are on the crystal's structure and ground state.", "r²SCAN can make the volume of a compound of divalent Eu 5% too small.", "r²SCAN puts europium's filled 4f states too high, so the real gap may be much wider than r²SCAN's.", "The ground state's two gaps alone don't show whether spin–orbit coupling has inverted the bands.", "With spin–orbit coupling a gap in r²SCAN+rVV10 is usually too narrow, unless the bands are inverted, so it needn't be nearer the real one than the gap without.", "r²SCAN+rVV10 can choose the wrong magnetic order, or give one to a crystal that really has none."], "structure": {"cell": {"a": 5.225, "c": 8.867}, "sites": [["Cs", "2g", 0, 0.5, 0.3622], ["Eu", "1a", 0, 0, 0], ["Mg", "1b", 0.5, 0.5, 0], ["Sb", "2g", 0, 0.5, 0.8088]], "relaxed_in": "r²SCAN+rVV10", "starting_structure": "a calculated one from the Open Quantum Materials Database"}, "values": {"is_altermagnet": false, "largest_spin_moment_within_a_sphere_μB": 6.87}, "ground_state": {"method": "r²SCAN+rVV10", "program": "dft", "energy_above_hull_meV_per_atom": 10, "magnetic_order": "antiferromagnetic"}, "notes_on_the_results": {"notes": ["It isn't an altermagnet, since a translation takes one spin's atoms to the other's, which makes the two spins' bands the same at every k-point. None of the orders that were searched is one."]}}